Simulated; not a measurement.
{"formula": "EuVO4", "space_group": "I4_1/amd", "property": "effective masses", "method": {"name": "r²SCAN without spin–orbit coupling or phonons, as the bare bands' conductivity masses, averaged over each edge's carriers at 300 K", "program": "The DFT code and BoltzTraP2 26.3.1", "known_error": "We have no test on magnets or on bands as narrow as its electrons' and holes', whose masses depend strongly on the functional, and whose real carriers often hop as small polarons."}, "notes": ["A carrier's mass is the harmonic mean over directions.", "The distance to the next band is the least at one k-point, among the states within 0.1 eV of the edge.", "The masses are averaged over magnetic domains.", "A density-of-states mass is that of one band with both spins which would hold as many carriers.", "Spin–orbit coupling on its heavy atoms can change the masses markedly.", "The moments are held in their order, which a real crystal may have lost at 300 K. Another order, even of nearly the same energy, can halve or double a heavy mass.", "Coordinates of k are in the reciprocal axes of the conventional cell.", "The remaining notes are on the crystal's structure and ground state.", "r²SCAN puts Eu's filled 4f levels too high, which narrows the gap of a compound of divalent Eu or closes it, and its volume can be 5% too small. It also binds trivalent Eu too weakly, by about 0.6 eV for each Eu atom beyond its usual error, in our test against measurement.", "Beside the open 4f shell of trivalent Ce, Eu or Yb, the gap in r²SCAN usually opens at the 4f levels, and was 4 to 8 times too narrow in our tests on five oxides.", "r²SCAN can choose the wrong magnetic order, or give one to a crystal that really has none."], "caution": "Some of these results are doubtful; see the notes after them.", "values": {"electron_mass_mₑ": 19, "electron_masses_by_direction_mₑ": {"in the ab plane": 46, "along c": 9.0}, "electron_density_of_states_mass_mₑ": 11, "effective_density_of_conduction_states_at_300_K_per_cm3": 9.5e+20, "conduction_bottom_at": "near k = (0, 0, 0.44)", "distance_to_the_next_conduction_band_of_its_spin_eV": 0.0, "distance_to_the_conduction_bottom_of_the_other_spin_eV": 2.66, "hole_mass_mₑ": 6.5, "hole_masses_by_direction_mₑ": {"in the ab plane": 6.2, "along c": 7.3}, "hole_density_of_states_mass_mₑ": 6.2, "effective_density_of_valence_states_at_300_K_per_cm3": 3.9e+20, "valence_top_at": "near k = (0, 0, 0.72)", "distance_to_the_next_valence_band_of_its_spin_eV": 0.0, "distance_to_the_valence_top_of_the_other_spin_eV": 0.35}, "structure": {"origin_choice": 2, "cell": {"a": 7.247, "c": 6.36}, "sites": [["Eu", "4a", 0, 0.75, 0.125], ["V", "4b", 0, 0.25, 0.375], ["O", "16h", 0, 0.0685, 0.2036]], "relaxed_in": "r²SCAN", "starting_structure": "a calculated one from the Materials Project"}, "ground_state": {"method": "r²SCAN", "program": "dft", "energy_above_hull_meV_per_atom": 0, "magnetic_order": "ferromagnetic", "kind_of_order_is_decided_in_this_method": false}, "notes_on_the_results": {"notes": ["HSE06 puts the conduction bottom at Γ, so the electrons' masses may differ from these.", "HSE06 puts the valence top at Γ, so the holes' masses may differ from these.", "The gap of these bands, 0.50 eV, is well under HSE06's, 3.43, so their edges may be other states than the real ones, or have other shapes.", "The remaining notes are on the crystal's structure and ground state.", "Its Eu has a moment of about 6 μB, which marks it as trivalent, or nearly so. The real trivalent ion has no moment in its ground state, since its orbital moment, which is left out here, cancels its spin. r²SCAN also puts its one empty majority-spin 4f level at or just above the Fermi level, which closes any real gap or makes it far too narrow.", "The magnetic order is undecided, since the lowest states are too close to rank with confidence.", "The gap depends on the order: in r²SCAN and on the same k-points, another state, with opposed spins and no net moment, has a gap that is 0.17 eV wider.", "A distortion to a lower symmetry strains the crystal by up to 0.5% and shifts atoms by up to 0.02 Å, which is averaged out in the structure that is given."]}, "run_times": {"this_property": ["r²SCAN single point with band energies, 5 runs (12 atoms, 6×6×6 k-mesh, spin-polarised): from 10 s (bands at 64 k-points) to 23 s (bands at 320 k-points) on 16 vCPUs (AMD EPYC), summing to 83 s.", "r²SCAN single point with band energies (12 atoms, 6×6×6 k-mesh, bands at 1 k-point, spin-polarised): 13 s on 4 vCPUs (AMD EPYC).", "BoltzTraP2, band interpolation and Boltzmann transport (12 atoms, 12 bands, 331 irreducible k-points): 9 s on 4 vCPUs (Intel Xeon).", "Together these used 24 vCPU-minutes."]}}